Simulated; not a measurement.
{"material": "amorphous La₀.₇Nb₀.₃O₁.₈ on GaN", "family": "amorphous insulators on GaN and silicon carbide", "design": {"channel": "GaN", "host": "La", "guest": "Nb", "share": 0.3, "nitrogen": 0}, "what": "one cell of amorphous La₀.₇Nb₀.₃O₁.₈", "formula": "La24Nb10O61", "method": "Quenched from the melt with the learned potential PET-MAD, which also gave the vibrations, and relaxed with its cell in r²SCAN (our DFT code). The gap with vibrations is from one snapshot, so its difference from the gap at rest is noisy. A gap is at Γ. It passes over one filled level for every 20 anions, and up to as many empty ones that are spread over fewer than ten atoms. The optical permittivity is from r²SCAN in VASP.", "check_against_measurements": {"summary": "Barriers for holes were compared with 18 photoemission values from three groups, mostly of simple oxides on GaN. A change of insulator within one group's values was 0.63 eV off, against 1.03 eV for predicting no change, but among the metal oxides alone it was hardly better than predicting no change. Barriers for electrons failed the same check (1.6 eV off, no better than no change), and oxynitrides, the interface's own dipole and the other properties are unchecked.", "properties": {"barrier for holes": {"bar": "missed, with an error in a change of 0.63 eV, where 0.5 was allowed and predicting no change gives 1.03", "least_change_taken_as_resolved": "0.65 eV"}}, "failed": {"barrier for electrons": "an error in a change of 1.63 eV, against a bar of 0.50 and 1.60 for predicting no change"}}, "known_limit": "Against 12 measured cases on GaN and SiC, ten of this method's conduction edges were within about 0.8 eV, as often high as low. MgO's was about 3 eV too low, and that of an oxide of Al and Ti 1.5 eV too high. So a change in the barrier for electrons between insulators was no better than predicting none.", "caveats": ["By our own rule, a cell is partly crystallised if its cations' strongest Bragg peak is over half a perfect crystal's. Glassy ones have 0.15 to 0.4 of it, and some lie between.", "The hybrid's gaps of these glasses can miss those of real films by about 2 eV either way. Silica's is 9.9 eV against a measured 8.9 (Afanas'ev and Stesmans, 2000), and MgO's barriers on GaN are 2.3 eV for holes and 0.1 for electrons, against a measured 1.2 and 2.8 (Supardan and colleagues, 2019)."], "quench_ps": 13.8, "partly_crystallised": false, "density_g_cm3": 5.567, "optical_permittivity_zz": 4.164, "gap_ev": {"r2scan": 3.82, "hse06": 4.865, "dielectric_dependent_pbe0": 5.54, "dielectric_dependent_pbe0_with_vibrations": 5.208}, "cations": {"La": {"anions_around": 7.125, "median_bond_angstrom": 2.502}, "Nb": {"anions_around": 5.6, "median_bond_angstrom": 1.964}}, "largest_force_left_ev_angstrom": 0.109, "structure_from_learned_potential": {"lattice_angstrom": [[11.588, 0.0, 0.0], [0.0, 11.588, 0.0], [0.0, 0.0, 11.588]], "sites_fractional": [["O", 0.1007, 0.8598, 0.7129], ["O", 0.8835, 0.3352, 0.3158], ["O", 0.2001, 0.3887, 0.8672], ["La", 0.558, 0.5604, 0.4681], ["La", 0.9089, 0.6663, 0.0407], ["O", 0.6656, 0.1058, 0.5116], ["Nb", 0.4752, 0.7223, 0.1561], ["O", 0.8376, 0.588, 0.2226], ["La", 0.4863, 0.717, 0.861], ["Nb", 0.3131, 0.3227, 0.9676], ["La", 0.8471, 0.133, 0.409], ["La", 0.2447, 0.7218, 0.6272], ["O", 0.0567, 0.6326, 0.8543], ["O", 0.0997, 0.704, 0.1044], ["La", 0.4326, 0.3318, 0.239], ["O", 0.013, 0.8531, 0.2938], ["Nb", 0.7639, 0.4512, 0.2592], ["O", 0.4806, 0.2823, 0.0343], ["O", 0.6036, 0.5509, 0.8067], ["O", 0.4133, 0.263, 0.8153], ["O", 0.3137, 0.6436, 0.7956], ["Nb", 0.2421, 0.4214, 0.4498], ["La", 0.9238, 0.4454, 0.5073], ["O", 0.2728, 0.1681, 0.9943], ["O", 0.201, 0.1305, 0.6417], ["La", 0.7247, 0.849, 0.2603], ["O", 0.3173, 0.3026, 0.5334], ["O", 0.0953, 0.3286, 0.541], ["O", 0.9318, 0.0123, 0.1193], ["O", 0.9842, 0.2386, 0.0274], ["O", 0.773, 0.3667, 0.1142], ["La", 0.3533, 0.9955, 0.0895], ["La", 0.7824, 0.1649, 0.7251], ["Nb", 0.0602, 0.1934, 0.6225], ["Nb", 0.7506, 0.5822, 0.7451], ["O", 0.5805, 0.9239, 0.3925], ["La", 0.2208, 0.5976, 0.9866], ["O", 0.0393, 0.4817, 0.054], ["O", 0.0246, 0.0738, 0.5113], ["Nb", 0.5368, 0.1801, 0.8952], ["La", 0.6659, 0.8934, 0.5871], ["La", 0.0349, 0.0545, 0.9237], ["La", 0.2327, 0.121, 0.4153], ["O", 0.1904, 0.7974, 0.4519], ["O", 0.5848, 0.119, 0.7495], ["O", 0.5674, 0.7005, 0.2969], ["O", 0.4464, 0.1154, 0.2371], ["O", 0.5648, 0.6462, 0.0438], ["O", 0.6009, 0.4584, 0.231], ["O", 0.8138, 0.9719, 0.6889], ["O", 0.4307, 0.7321, 0.5434], ["O", 0.5473, 0.2515, 0.388], ["O", 0.0546, 0.1236, 0.2826], ["La", 0.9944, 0.8705, 0.5104], ["La", 0.3656, 0.4518, 0.7276], ["O", 0.2377, 0.9707, 0.2732], ["O", 0.7677, 0.8079, 0.0748], ["Nb", 0.992, 0.756, 0.7758], ["O", 0.4054, 0.4733, 0.9325], ["O", 0.5193, 0.4201, 0.605], ["O", 0.6779, 0.2604, 0.9084], ["O", 0.7009, 0.079, 0.2609], ["O", 0.4188, 0.0588, 0.4661], ["O", 0.8457, 0.4591, 0.6979], ["O", 0.8835, 0.2485, 0.5661], ["O", 0.8301, 0.0818, 0.9078], ["O", 0.371, 0.7701, 0.0209], ["O", 0.2652, 0.3957, 0.105], ["O", 0.9709, 0.6966, 0.6199], ["O", 0.1031, 0.4873, 0.3667], ["O", 0.8214, 0.7204, 0.8045], ["O", 0.809, 0.5218, 0.9187], ["O", 0.9562, 0.8598, 0.9016], ["O", 0.1502, 0.9699, 0.0637], ["La", 0.1379, 0.6808, 0.289], ["La", 0.3911, 0.8476, 0.3889], ["O", 0.8195, 0.9129, 0.4335], ["O", 0.9956, 0.2058, 0.7724], ["O", 0.5366, 0.044, 0.9767], ["La", 0.7977, 0.1715, 0.081], ["O", 0.3712, 0.483, 0.3767], ["La", 0.4926, 0.2195, 0.5895], ["La", 0.0708, 0.3369, 0.1947], ["Nb", 0.0671, 0.9793, 0.205], ["La", 0.7452, 0.901, 0.8967], ["O", 0.5076, 0.8781, 0.1737], ["O", 0.3351, 0.6946, 0.2395], ["O", 0.6982, 0.6516, 0.6084], ["O", 0.597, 0.8478, 0.7733], ["La", 0.6206, 0.454, 0.9946], ["O", 0.2368, 0.2955, 0.32], ["O", 0.2359, 0.5273, 0.5775], ["Nb", 0.56, 0.0891, 0.3536], ["La", 0.9764, 0.3986, 0.8923], ["O", 0.7436, 0.4804, 0.4235]]}, "structure_after_r2scan": {"lattice_angstrom": [[10.959, 0.289, 0.307], [0.289, 11.947, 0.456], [0.307, 0.456, 11.968]], "sites_fractional": [["O", 0.1036, 0.9076, 0.7775], ["O", 0.8739, 0.3416, 0.3332], ["O", 0.1893, 0.3764, 0.8647], ["La", 0.5069, 0.5234, 0.435], ["La", 0.8971, 0.6545, 0.0204], ["O", 0.6871, 0.0931, 0.5784], ["Nb", 0.5324, 0.7489, 0.1444], ["O", 0.828, 0.5635, 0.1954], ["La", 0.4625, 0.7322, 0.8603], ["Nb", 0.3161, 0.3166, 0.9548], ["La", 0.819, 0.1469, 0.4242], ["La", 0.2063, 0.6546, 0.6081], ["O", 0.0412, 0.6653, 0.8422], ["O", 0.1031, 0.6668, 0.0973], ["La", 0.4056, 0.3352, 0.2302], ["O", 0.0094, 0.8442, 0.2886], ["Nb", 0.7507, 0.4424, 0.2602], ["O", 0.4901, 0.2933, 0.0432], ["O", 0.5931, 0.5641, 0.8018], ["O", 0.4363, 0.2878, 0.8108], ["O", 0.3105, 0.6414, 0.776], ["Nb", 0.2131, 0.4289, 0.4334], ["La", 0.8903, 0.452, 0.5145], ["O", 0.3502, 0.153, 0.9632], ["O", 0.2366, 0.1683, 0.6051], ["La", 0.7647, 0.8693, 0.2763], ["O", 0.3566, 0.3053, 0.4309], ["O", 0.0917, 0.3564, 0.5573], ["O", 0.9074, 0.9856, 0.1307], ["O", 0.9764, 0.2192, 0.0183], ["O", 0.7728, 0.346, 0.131], ["La", 0.374, 0.9979, 0.1078], ["La", 0.7846, 0.1483, 0.7308], ["Nb", 0.0713, 0.2068, 0.616], ["Nb", 0.7601, 0.595, 0.7552], ["O", 0.6069, 0.916, 0.4242], ["La", 0.1909, 0.572, 0.9509], ["O", 0.0189, 0.469, 0.0202], ["O", 0.0411, 0.0977, 0.5116], ["Nb", 0.5395, 0.1808, 0.9094], ["La", 0.702, 0.8791, 0.6003], ["La", 0.0272, 0.0293, 0.9257], ["La", 0.2315, 0.1365, 0.3913], ["O", 0.2067, 0.7707, 0.448], ["O", 0.5832, 0.0889, 0.7954], ["O", 0.5721, 0.7044, 0.2952], ["O", 0.4093, 0.1341, 0.2466], ["O", 0.5272, 0.6313, 0.0512], ["O", 0.5765, 0.4471, 0.2367], ["O", 0.8493, 0.9339, 0.7242], ["O", 0.4279, 0.6725, 0.5316], ["O", 0.5883, 0.1975, 0.3862], ["O", 0.0149, 0.1258, 0.2687], ["La", 0.0417, 0.8979, 0.4862], ["La", 0.4315, 0.4671, 0.7246], ["O", 0.207, 0.9733, 0.3009], ["O", 0.7024, 0.7938, 0.1009], ["Nb", 0.9769, 0.8133, 0.7807], ["O", 0.3885, 0.4658, 0.9359], ["O", 0.5422, 0.3804, 0.5858], ["O", 0.6829, 0.2681, 0.8939], ["O", 0.7153, 0.0624, 0.2663], ["O", 0.4149, 0.0412, 0.4565], ["O", 0.8712, 0.475, 0.7092], ["O", 0.8824, 0.2571, 0.5784], ["O", 0.8216, 0.067, 0.9141], ["O", 0.4823, 0.8535, 0.0081], ["O", 0.2413, 0.3389, 0.0973], ["O", 0.0086, 0.7605, 0.6278], ["O", 0.0834, 0.5455, 0.4242], ["O", 0.7998, 0.7236, 0.8238], ["O", 0.7977, 0.5138, 0.9186], ["O", 0.9251, 0.8496, 0.9351], ["O", 0.1568, 0.986, 0.0778], ["La", 0.1685, 0.6868, 0.2679], ["La", 0.4144, 0.822, 0.3987], ["O", 0.8482, 0.939, 0.4447], ["O", 0.012, 0.1839, 0.7662], ["O", 0.5854, 0.07, 0.0243], ["La", 0.7752, 0.1536, 0.0837], ["O", 0.3118, 0.5145, 0.3211], ["La", 0.4787, 0.2012, 0.5735], ["La", 0.0257, 0.3251, 0.1701], ["Nb", 0.0555, 0.9853, 0.2095], ["La", 0.6994, 0.9104, 0.9169], ["O", 0.525, 0.9317, 0.2304], ["O", 0.3604, 0.7743, 0.2048], ["O", 0.7434, 0.6592, 0.6114], ["O", 0.5804, 0.8454, 0.7662], ["La", 0.6131, 0.4496, 0.9998], ["O", 0.1612, 0.3262, 0.3258], ["O", 0.2931, 0.4788, 0.5607], ["Nb", 0.5427, 0.0587, 0.3354], ["La", 0.9589, 0.3718, 0.8793], ["O", 0.718, 0.4938, 0.4093]]}, "run_times": ["r²SCAN and HSE06 on the channel's crystal in our DFT code (4 atoms): 11 s on 16 vCPUs (Intel Xeon).", "melt, quench and vibrations of the glass with PET-MAD, 6 runs (95 atoms): 1,487 to 1,831 s each on 4 vCPUs (AMD EPYC, Intel Xeon).", "r²SCAN relaxation of the glass in our DFT code, 6 runs (95 atoms): 283 to 873 s each on 16 vCPUs (AMD EPYC, Intel Xeon).", "levels of the glass in our DFT code, once with HSE06 and twice with dielectric-dependent PBE0, 6 runs (95 atoms): 254 to 528 s each on 16 vCPUs (AMD EPYC, Intel Xeon).", "melt and quench of the insulator on the channel with PET-MAD, 10 runs (278 atoms): 680 to 1,361 s each on 16 vCPUs (AMD EPYC, Intel Xeon).", "r²SCAN relaxation of the stack in our DFT code, 10 runs (368 atoms): 489 to 1,665 s each on 16 vCPUs (Intel Xeon)."]}